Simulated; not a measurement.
{"series": "on α-cristobalite SiO₂(101) with 4.9 single silanols per nm²: first a precursor of Al binds at O–H and loses Me as CH₄; and in this step H₂O replaces the grafted group's Me with OH, releasing CH₄", "what_changes": "the rest of the precursor", "about": "These values are gathered from the members' own records, and the series may have further members that aren't given here. A pair of members is compared in the methods that have both. The methods disagree on it if two put it in opposite orders, each by more than any stated margin, and it's otherwise too close to tell if one is within that margin. Signs are counted likewise. A percentage is null where the mean size is within the margin. Agreement between methods doesn't show that they're right.", "quantities": [{"quantity": "the barrier from the lowest earlier minimum on the surface to the saddle, in eV", "methods_and_checks": ["Plane-wave PAW DFT on slabs in the DFT code, with no zero-point terms. A learned potential proposed the structures, r²SCAN+rVV10 converged them, and any other method is a single point on those. This sort of step missed our check against measurements. Against 4 measured apparent activation energies, of silanes with silica's OH and of water with Al–CH₃, with zero-point terms added, r²SCAN+rVV10 was off by 0.27 eV on average (31% of their mean size), and too low in 2. On the same structures the error was 0.26 eV (30%) in HSE06-D3(BJ), 0.28 eV (33%) in rev-vdW-DF2, 0.48 eV (56%) in RPBE. Of 5 differences over 0.3 eV between those cases, r²SCAN+rVV10 had the right sign in 3, and was off by 0.45 eV (55%) on average. One reference was measured in supercritical CO₂, and one is our slope through two measured rates. No barrier of a metal precursor, or on a nitride, was checked. As a rough test of energies, one molecule's ligand exchanges in r²SCAN+rVV10 released this share of a whole cycle's measured heat, which includes the film's condensation: 72% for Al₂O₃. RPBE has no dispersion term, so can put a state that dispersion binds, as it does a large adsorbed molecule, far too high. The methods' agreement is therefore also counted without it. A value “on a cluster” is a hybrid's on the slab, corrected to the named method on a cluster that is cut from it, and so isn't independent of that hybrid's."], "members": [{"member": "AlMe₂(OiPr) monomer", "note": "Its own record lists a doubt.", "r²SCAN+rVV10": 1.22, "CCSD(T) on a cluster": 1.35, "HSE06-D3(BJ)": 1.31, "rev-vdW-DF2": 1.23, "RPBE": 1.19, "ωB97M-V": 1.29}, {"member": "AlMe₂Cl monomer", "r²SCAN+rVV10": 1.12, "CCSD(T) on a cluster": 1.36, "HSE06-D3(BJ)": 1.21, "rev-vdW-DF2": 1.09, "RPBE": 1.21, "ωB97M-V": 1.35}, {"member": "AlMe₃ monomer", "note": "Its own record lists a doubt.", "r²SCAN+rVV10": 0.72, "CCSD(T) on a cluster": 1.02, "HSE06-D3(BJ)": 0.85, "rev-vdW-DF2": 0.71, "RPBE": 0.9, "ωB97M-V": 0.99}], "agreement": {"margin": 0.03, "all methods but CCSD(T) on a cluster and RPBE": {"on_each_member's_sign": {"agree": 3, "disagree": 0}, "on_each_pair's_order": {"agree": 2, "disagree": 1}}, "all methods": {"on_each_member's_sign": {"agree": 3, "disagree": 0}, "on_each_pair's_order": {"agree": 2, "disagree": 1}}, "HSE06-D3(BJ) against r²SCAN+rVV10": {"on_each_member's_sign": {"agree": 3, "disagree": 0}, "on_each_pair's_order": {"agree": 3, "disagree": 0}, "mean_difference": 0.103, "mean_absolute_difference_as_percent_of_the_mean_size": 10.1, "mean_absolute_difference_in_changes_between_members_as_percent_of_their_mean_size": 8.0}, "rev-vdW-DF2 against r²SCAN+rVV10": {"on_each_member's_sign": {"agree": 3, "disagree": 0}, "on_each_pair's_order": {"agree": 3, "disagree": 0}, "mean_difference": -0.01, "mean_absolute_difference_as_percent_of_the_mean_size": 1.6, "mean_absolute_difference_in_changes_between_members_as_percent_of_their_mean_size": 8.0}, "ωB97M-V against r²SCAN+rVV10": {"on_each_member's_sign": {"agree": 3, "disagree": 0}, "on_each_pair's_order": {"agree": 2, "disagree": 1}, "mean_difference": 0.19, "mean_absolute_difference_as_percent_of_the_mean_size": 18.6, "mean_absolute_difference_in_changes_between_members_as_percent_of_their_mean_size": 40.0}, "CCSD(T) on a cluster against r²SCAN+rVV10": {"on_each_member's_sign": {"agree": 3, "disagree": 0}, "on_each_pair's_order": {"agree": 2, "disagree": 0, "too_close_to_tell": 1}, "mean_difference": 0.223, "mean_absolute_difference_as_percent_of_the_mean_size": 21.9, "mean_absolute_difference_in_changes_between_members_as_percent_of_their_mean_size": 34.0}, "RPBE against r²SCAN+rVV10": {"on_each_member's_sign": {"agree": 3, "disagree": 0}, "on_each_pair's_order": {"agree": 2, "disagree": 0, "too_close_to_tell": 1}, "mean_difference": 0.08, "mean_absolute_difference_as_percent_of_the_mean_size": 9.8, "mean_absolute_difference_in_changes_between_members_as_percent_of_their_mean_size": 42.0}}}, {"quantity": "the largest rise on the whole way from the reactants to the products, any desorption included, in eV", "methods_and_checks": ["Plane-wave PAW DFT on slabs in the DFT code, with no zero-point terms. A learned potential proposed the structures, r²SCAN+rVV10 converged them, and any other method is a single point on those. This sort of step missed our check against measurements. Against 4 measured apparent activation energies, of silanes with silica's OH and of water with Al–CH₃, with zero-point terms added, r²SCAN+rVV10 was off by 0.27 eV on average (31% of their mean size), and too low in 2. On the same structures the error was 0.26 eV (30%) in HSE06-D3(BJ), 0.28 eV (33%) in rev-vdW-DF2, 0.48 eV (56%) in RPBE. Of 5 differences over 0.3 eV between those cases, r²SCAN+rVV10 had the right sign in 3, and was off by 0.45 eV (55%) on average. One reference was measured in supercritical CO₂, and one is our slope through two measured rates. No barrier of a metal precursor, or on a nitride, was checked. As a rough test of energies, one molecule's ligand exchanges in r²SCAN+rVV10 released this share of a whole cycle's measured heat, which includes the film's condensation: 72% for Al₂O₃. RPBE has no dispersion term, so can put a state that dispersion binds, as it does a large adsorbed molecule, far too high. The methods' agreement is therefore also counted without it. A value “on a cluster” is a hybrid's on the slab, corrected to the named method on a cluster that is cut from it, and so isn't independent of that hybrid's."], "members": [{"member": "AlMe₂(OiPr) monomer", "note": "Its own record lists a doubt.", "r²SCAN+rVV10": 1.22, "CCSD(T) on a cluster": 1.35, "HSE06-D3(BJ)": 1.31, "rev-vdW-DF2": 1.23, "RPBE": 1.19, "ωB97M-V": 1.29}, {"member": "AlMe₂Cl monomer", "r²SCAN+rVV10": 1.12, "CCSD(T) on a cluster": 1.36, "HSE06-D3(BJ)": 1.21, "rev-vdW-DF2": 1.09, "RPBE": 1.21, "ωB97M-V": 1.35}, {"member": "AlMe₃ monomer", "note": "Its own record lists a doubt.", "r²SCAN+rVV10": 0.72, "CCSD(T) on a cluster": 1.02, "HSE06-D3(BJ)": 0.85, "rev-vdW-DF2": 0.71, "RPBE": 0.9, "ωB97M-V": 0.99}], "agreement": {"margin": 0.03, "all methods but CCSD(T) on a cluster and RPBE": {"on_each_member's_sign": {"agree": 3, "disagree": 0}, "on_each_pair's_order": {"agree": 2, "disagree": 1}}, "all methods": {"on_each_member's_sign": {"agree": 3, "disagree": 0}, "on_each_pair's_order": {"agree": 2, "disagree": 1}}, "HSE06-D3(BJ) against r²SCAN+rVV10": {"on_each_member's_sign": {"agree": 3, "disagree": 0}, "on_each_pair's_order": {"agree": 3, "disagree": 0}, "mean_difference": 0.103, "mean_absolute_difference_as_percent_of_the_mean_size": 10.1, "mean_absolute_difference_in_changes_between_members_as_percent_of_their_mean_size": 8.0}, "rev-vdW-DF2 against r²SCAN+rVV10": {"on_each_member's_sign": {"agree": 3, "disagree": 0}, "on_each_pair's_order": {"agree": 3, "disagree": 0}, "mean_difference": -0.01, "mean_absolute_difference_as_percent_of_the_mean_size": 1.6, "mean_absolute_difference_in_changes_between_members_as_percent_of_their_mean_size": 8.0}, "ωB97M-V against r²SCAN+rVV10": {"on_each_member's_sign": {"agree": 3, "disagree": 0}, "on_each_pair's_order": {"agree": 2, "disagree": 1}, "mean_difference": 0.19, "mean_absolute_difference_as_percent_of_the_mean_size": 18.6, "mean_absolute_difference_in_changes_between_members_as_percent_of_their_mean_size": 40.0}, "CCSD(T) on a cluster against r²SCAN+rVV10": {"on_each_member's_sign": {"agree": 3, "disagree": 0}, "on_each_pair's_order": {"agree": 2, "disagree": 0, "too_close_to_tell": 1}, "mean_difference": 0.223, "mean_absolute_difference_as_percent_of_the_mean_size": 21.9, "mean_absolute_difference_in_changes_between_members_as_percent_of_their_mean_size": 34.0}, "RPBE against r²SCAN+rVV10": {"on_each_member's_sign": {"agree": 3, "disagree": 0}, "on_each_pair's_order": {"agree": 2, "disagree": 0, "too_close_to_tell": 1}, "mean_difference": 0.08, "mean_absolute_difference_as_percent_of_the_mean_size": 9.8, "mean_absolute_difference_in_changes_between_members_as_percent_of_their_mean_size": 42.0}}}, {"quantity": "the saddle's energy from the gas, in eV", "methods_and_checks": ["Plane-wave PAW DFT on slabs in the DFT code, with no zero-point terms. A learned potential proposed the structures, r²SCAN+rVV10 converged them, and any other method is a single point on those. This sort of step missed our check against measurements. Against 4 measured apparent activation energies, of silanes with silica's OH and of water with Al–CH₃, with zero-point terms added, r²SCAN+rVV10 was off by 0.27 eV on average (31% of their mean size), and too low in 2. On the same structures the error was 0.26 eV (30%) in HSE06-D3(BJ), 0.28 eV (33%) in rev-vdW-DF2, 0.48 eV (56%) in RPBE. Of 5 differences over 0.3 eV between those cases, r²SCAN+rVV10 had the right sign in 3, and was off by 0.45 eV (55%) on average. One reference was measured in supercritical CO₂, and one is our slope through two measured rates. No barrier of a metal precursor, or on a nitride, was checked. As a rough test of energies, one molecule's ligand exchanges in r²SCAN+rVV10 released this share of a whole cycle's measured heat, which includes the film's condensation: 72% for Al₂O₃. RPBE has no dispersion term, so can put a state that dispersion binds, as it does a large adsorbed molecule, far too high. The methods' agreement is therefore also counted without it. A value “on a cluster” is a hybrid's on the slab, corrected to the named method on a cluster that is cut from it, and so isn't independent of that hybrid's."], "members": [{"member": "AlMe₂(OiPr) monomer", "note": "Its own record lists a doubt.", "r²SCAN+rVV10": 0.29, "CCSD(T) on a cluster": 0.55, "HSE06-D3(BJ)": 0.42, "rev-vdW-DF2": 0.38, "RPBE": 0.72, "ωB97M-V": 0.48}, {"member": "AlMe₂Cl monomer", "r²SCAN+rVV10": 0.0, "CCSD(T) on a cluster": 0.33, "HSE06-D3(BJ)": 0.11, "rev-vdW-DF2": 0.07, "RPBE": 0.4, "ωB97M-V": 0.31}, {"member": "AlMe₃ monomer", "note": "Its own record lists a doubt.", "r²SCAN+rVV10": -0.22, "CCSD(T) on a cluster": 0.13, "HSE06-D3(BJ)": -0.1, "rev-vdW-DF2": -0.18, "RPBE": 0.17, "ωB97M-V": 0.1}], "agreement": {"margin": 0.03, "all methods but CCSD(T) on a cluster and RPBE": {"on_each_member's_sign": {"agree": 1, "disagree": 1, "too_close_to_tell": 1}, "on_each_pair's_order": {"agree": 3, "disagree": 0}}, "all methods": {"on_each_member's_sign": {"agree": 1, "disagree": 1, "too_close_to_tell": 1}, "on_each_pair's_order": {"agree": 3, "disagree": 0}}, "HSE06-D3(BJ) against r²SCAN+rVV10": {"on_each_member's_sign": {"agree": 2, "disagree": 0, "too_close_to_tell": 1}, "on_each_pair's_order": {"agree": 3, "disagree": 0}, "mean_difference": 0.12, "mean_absolute_difference_as_percent_of_the_mean_size": 70.6, "mean_absolute_difference_in_changes_between_members_as_percent_of_their_mean_size": 3.9}, "rev-vdW-DF2 against r²SCAN+rVV10": {"on_each_member's_sign": {"agree": 2, "disagree": 0, "too_close_to_tell": 1}, "on_each_pair's_order": {"agree": 3, "disagree": 0}, "mean_difference": 0.0667, "mean_absolute_difference_as_percent_of_the_mean_size": 39.2, "mean_absolute_difference_in_changes_between_members_as_percent_of_their_mean_size": 9.8}, "ωB97M-V against r²SCAN+rVV10": {"on_each_member's_sign": {"agree": 1, "disagree": 1, "too_close_to_tell": 1}, "on_each_pair's_order": {"agree": 3, "disagree": 0}, "mean_difference": 0.273, "mean_absolute_difference_as_percent_of_the_mean_size": 160.8, "mean_absolute_difference_in_changes_between_members_as_percent_of_their_mean_size": 25.5}, "CCSD(T) on a cluster against r²SCAN+rVV10": {"on_each_member's_sign": {"agree": 1, "disagree": 1, "too_close_to_tell": 1}, "on_each_pair's_order": {"agree": 3, "disagree": 0}, "mean_difference": 0.313, "mean_absolute_difference_as_percent_of_the_mean_size": 184.3, "mean_absolute_difference_in_changes_between_members_as_percent_of_their_mean_size": 17.6}, "RPBE against r²SCAN+rVV10": {"on_each_member's_sign": {"agree": 1, "disagree": 1, "too_close_to_tell": 1}, "on_each_pair's_order": {"agree": 3, "disagree": 0}, "mean_difference": 0.407, "mean_absolute_difference_as_percent_of_the_mean_size": 239.2, "mean_absolute_difference_in_changes_between_members_as_percent_of_their_mean_size": 7.8}}}, {"quantity": "the adsorption energy, in eV", "methods_and_checks": ["Plane-wave PAW DFT on slabs in the DFT code, with no zero-point terms. A learned potential proposed the structures, r²SCAN+rVV10 converged them, and any other method is a single point on those. This sort of step missed our check against measurements. Against 4 measured apparent activation energies, of silanes with silica's OH and of water with Al–CH₃, with zero-point terms added, r²SCAN+rVV10 was off by 0.27 eV on average (31% of their mean size), and too low in 2. On the same structures the error was 0.26 eV (30%) in HSE06-D3(BJ), 0.28 eV (33%) in rev-vdW-DF2, 0.48 eV (56%) in RPBE. Of 5 differences over 0.3 eV between those cases, r²SCAN+rVV10 had the right sign in 3, and was off by 0.45 eV (55%) on average. One reference was measured in supercritical CO₂, and one is our slope through two measured rates. No barrier of a metal precursor, or on a nitride, was checked. As a rough test of energies, one molecule's ligand exchanges in r²SCAN+rVV10 released this share of a whole cycle's measured heat, which includes the film's condensation: 72% for Al₂O₃. RPBE has no dispersion term, so can put a state that dispersion binds, as it does a large adsorbed molecule, far too high. The methods' agreement is therefore also counted without it. A value “on a cluster” is a hybrid's on the slab, corrected to the named method on a cluster that is cut from it, and so isn't independent of that hybrid's."], "members": [{"member": "AlMe₂(OiPr) monomer", "note": "Its own record lists a doubt.", "r²SCAN+rVV10": -0.93, "CCSD(T) on a cluster": -0.8, "HSE06-D3(BJ)": -0.89, "rev-vdW-DF2": -0.85, "RPBE": -0.47, "ωB97M-V": -0.8}, {"member": "AlMe₂Cl monomer", "note": "In its adsorbed state a bond of the surface's own has already changed.", "r²SCAN+rVV10": -1.13, "CCSD(T) on a cluster": -1.03, "HSE06-D3(BJ)": -1.1, "rev-vdW-DF2": -1.02, "RPBE": -0.81, "ωB97M-V": -1.04}, {"member": "AlMe₃ monomer", "note": "Its own record lists a doubt. In its adsorbed state a bond of the surface's own has already changed.", "r²SCAN+rVV10": -0.94, "CCSD(T) on a cluster": -0.89, "HSE06-D3(BJ)": -0.95, "rev-vdW-DF2": -0.89, "RPBE": -0.72, "ωB97M-V": -0.89}], "agreement": {"margin": 0.03, "all methods but CCSD(T) on a cluster and RPBE": {"on_each_member's_sign": {"agree": 3, "disagree": 0}, "on_each_pair's_order": {"agree": 2, "disagree": 0, "too_close_to_tell": 1}}, "all methods": {"on_each_member's_sign": {"agree": 3, "disagree": 0}, "on_each_pair's_order": {"agree": 2, "disagree": 0, "too_close_to_tell": 1}}, "HSE06-D3(BJ) against r²SCAN+rVV10": {"on_each_member's_sign": {"agree": 3, "disagree": 0}, "on_each_pair's_order": {"agree": 2, "disagree": 0, "too_close_to_tell": 1}, "mean_difference": 0.02, "mean_absolute_difference_as_percent_of_the_mean_size": 2.7, "mean_absolute_difference_in_changes_between_members_as_percent_of_their_mean_size": 25.0}, "rev-vdW-DF2 against r²SCAN+rVV10": {"on_each_member's_sign": {"agree": 3, "disagree": 0}, "on_each_pair's_order": {"agree": 2, "disagree": 0, "too_close_to_tell": 1}, "mean_difference": 0.08, "mean_absolute_difference_as_percent_of_the_mean_size": 8.0, "mean_absolute_difference_in_changes_between_members_as_percent_of_their_mean_size": 30.0}, "ωB97M-V against r²SCAN+rVV10": {"on_each_member's_sign": {"agree": 3, "disagree": 0}, "on_each_pair's_order": {"agree": 2, "disagree": 0, "too_close_to_tell": 1}, "mean_difference": 0.09, "mean_absolute_difference_as_percent_of_the_mean_size": 9.0, "mean_absolute_difference_in_changes_between_members_as_percent_of_their_mean_size": 40.0}, "CCSD(T) on a cluster against r²SCAN+rVV10": {"on_each_member's_sign": {"agree": 3, "disagree": 0}, "on_each_pair's_order": {"agree": 2, "disagree": 0, "too_close_to_tell": 1}, "mean_difference": 0.0933, "mean_absolute_difference_as_percent_of_the_mean_size": 9.3, "mean_absolute_difference_in_changes_between_members_as_percent_of_their_mean_size": 40.0}, "RPBE against r²SCAN+rVV10": {"on_each_member's_sign": {"agree": 3, "disagree": 0}, "on_each_pair's_order": {"agree": 2, "disagree": 0, "too_close_to_tell": 1}, "mean_difference": 0.333, "mean_absolute_difference_as_percent_of_the_mean_size": 33.3, "mean_absolute_difference_in_changes_between_members_as_percent_of_their_mean_size": 120.0}}}, {"quantity": "the reaction energy, in eV", "methods_and_checks": ["Plane-wave PAW DFT on slabs in the DFT code, with no zero-point terms. A learned potential proposed the structures, r²SCAN+rVV10 converged them, and any other method is a single point on those. This sort of step missed our check against measurements. Against 4 measured apparent activation energies, of silanes with silica's OH and of water with Al–CH₃, with zero-point terms added, r²SCAN+rVV10 was off by 0.27 eV on average (31% of their mean size), and too low in 2. On the same structures the error was 0.26 eV (30%) in HSE06-D3(BJ), 0.28 eV (33%) in rev-vdW-DF2, 0.48 eV (56%) in RPBE. Of 5 differences over 0.3 eV between those cases, r²SCAN+rVV10 had the right sign in 3, and was off by 0.45 eV (55%) on average. One reference was measured in supercritical CO₂, and one is our slope through two measured rates. No barrier of a metal precursor, or on a nitride, was checked. As a rough test of energies, one molecule's ligand exchanges in r²SCAN+rVV10 released this share of a whole cycle's measured heat, which includes the film's condensation: 72% for Al₂O₃. RPBE has no dispersion term, so can put a state that dispersion binds, as it does a large adsorbed molecule, far too high. The methods' agreement is therefore also counted without it. A value “on a cluster” is a hybrid's on the slab, corrected to the named method on a cluster that is cut from it, and so isn't independent of that hybrid's."], "members": [{"member": "AlMe₂(OiPr) monomer", "note": "Its own record lists a doubt.", "r²SCAN+rVV10": -1.49, "CCSD(T) on a cluster": -1.47, "HSE06-D3(BJ)": -1.37, "rev-vdW-DF2": -1.4, "RPBE": -1.38, "ωB97M-V": -1.43}, {"member": "AlMe₂Cl monomer", "r²SCAN+rVV10": -1.67, "HSE06-D3(BJ)": -1.55, "rev-vdW-DF2": -1.57, "RPBE": -1.55, "ωB97M-V": -1.6}, {"member": "AlMe₃ monomer", "note": "Its own record lists a doubt.", "r²SCAN+rVV10": -1.9, "HSE06-D3(BJ)": -1.78, "rev-vdW-DF2": -1.85, "RPBE": -1.82, "ωB97M-V": -1.82}], "agreement": {"margin": 0.03, "all methods but CCSD(T) on a cluster and RPBE": {"on_each_member's_sign": {"agree": 3, "disagree": 0}, "on_each_pair's_order": {"agree": 3, "disagree": 0}}, "all methods": {"on_each_member's_sign": {"agree": 3, "disagree": 0}, "on_each_pair's_order": {"agree": 3, "disagree": 0}}, "HSE06-D3(BJ) against r²SCAN+rVV10": {"on_each_member's_sign": {"agree": 3, "disagree": 0}, "on_each_pair's_order": {"agree": 3, "disagree": 0}, "mean_difference": 0.12, "mean_absolute_difference_as_percent_of_the_mean_size": 7.1, "mean_absolute_difference_in_changes_between_members_as_percent_of_their_mean_size": 0.0}, "rev-vdW-DF2 against r²SCAN+rVV10": {"on_each_member's_sign": {"agree": 3, "disagree": 0}, "on_each_pair's_order": {"agree": 3, "disagree": 0}, "mean_difference": 0.08, "mean_absolute_difference_as_percent_of_the_mean_size": 4.7, "mean_absolute_difference_in_changes_between_members_as_percent_of_their_mean_size": 12.2}, "ωB97M-V against r²SCAN+rVV10": {"on_each_member's_sign": {"agree": 3, "disagree": 0}, "on_each_pair's_order": {"agree": 3, "disagree": 0}, "mean_difference": 0.07, "mean_absolute_difference_as_percent_of_the_mean_size": 4.2, "mean_absolute_difference_in_changes_between_members_as_percent_of_their_mean_size": 4.9}, "RPBE against r²SCAN+rVV10": {"on_each_member's_sign": {"agree": 3, "disagree": 0}, "on_each_pair's_order": {"agree": 3, "disagree": 0}, "mean_difference": 0.103, "mean_absolute_difference_as_percent_of_the_mean_size": 6.1, "mean_absolute_difference_in_changes_between_members_as_percent_of_their_mean_size": 9.8}}}]}